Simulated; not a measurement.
{"formula": "Fr3NpF7", "space_group": "Cm", "property": "electric field gradients and quadrupole couplings", "method": {"name": "r²SCAN+U (U = 1 eV on Np)", "program": "dft", "known_error": "In our tests on 74 crystals, none a known magnet or with a U, 83 quadrupole couplings lay typically 10% from the measured ones, but small ones can be far off, and in four salts with nearly degenerate d orbitals Fe's Mössbauer splittings were mostly 1.6 to 3 times too large."}, "notes": ["The gradients are for atoms at rest. Vzz is the tensor's principal value of largest size. A site's number counts its element's sites in the structure's order.", "Spin–orbit coupling is left out, which can move the gradients at and beside Np. In our tests it moved some heavy elements' by next to nothing, and Bi's in Bi₂Se₃ by over half.", "We haven't compared a gradient at Fr1 and Fr2 with measurement, so the known error doesn't cover it.", "The gradients are those of the magnetic state, whose order, uneven filling of the orbitals or slight distortion can give a site a gradient or an asymmetry that the structure's symmetry forbids. Where it makes a site's atoms differ, the largest is given.", "The remaining notes are on the crystal's structure and ground state.", "Nearly all the compounds of Fr from which the hull is built are copies of like elements' compounds, so a missing competing phase is likelier than usual.", "The ground state's moments on neptunium are the spins alone, without the orbital moments that spin–orbit coupling brings. The real moments on neptunium, and their order, may be quite different, or they may vanish.", "With spin–orbit coupling a gap in r²SCAN+U is usually too narrow, so it needn't be nearer the real one than the gap without.", "r²SCAN+U can choose the wrong magnetic order, or give one to a crystal that really has none."], "caution": "Some of these results are doubtful; see the notes after them.", "structure": {"cell": {"a": 9.615, "b": 9.138, "c": 7.788, "beta": 124.09}, "sites": [["Fr", "2a", 0, 0, 0], ["Fr", "4b", 0.0011, 0.2599, 0.4967], ["Np", "2a", 0.5426, 0, 0.0274], ["F", "2a", 0.3786, 0, 0.1443], ["F", "2a", 0.6317, 0, 0.8169], ["F", "2a", 0.8327, 0, 0.2301], ["F", "4b", 0.1286, 0.297, 0.2227], ["F", "4b", 0.3757, 0.1668, 0.7969]], "relaxed_in": "r²SCAN+U (U = 1 eV on Np)", "starting_structure": "a guess, made by putting other elements into another crystal's structure, with its cell estimated from like compounds, by learned potentials and a fit to DFT's volumes"}, "values": {"sites": {"Fr1": {"Vzz_1e21_V_per_m2": 30.3, "asymmetry": 0.14}, "Fr2": {"Vzz_1e21_V_per_m2": 24.0, "asymmetry": 0.88}, "Np": {"Vzz_1e21_V_per_m2": null}, "F1": {"Vzz_1e21_V_per_m2": 3.36, "asymmetry": 0.45, "Vzz_axis": "towards a neighbouring Np"}, "F2": {"Vzz_1e21_V_per_m2": 3.45, "asymmetry": 0.39, "Vzz_axis": "towards a neighbouring Np"}, "F3": {"Vzz_1e21_V_per_m2": 4.28, "asymmetry": 0.16, "Vzz_axis": "towards a neighbouring Np"}, "F4": {"Vzz_1e21_V_per_m2": 3.31, "asymmetry": 0.51, "Vzz_axis": "towards a neighbouring Np"}, "F5": {"Vzz_1e21_V_per_m2": 3.34, "asymmetry": 0.38, "Vzz_axis": "towards a neighbouring Np"}}}, "ground_state": {"method": "r²SCAN+U", "program": "dft", "energy_above_hull_meV_per_atom": 0, "magnetic_order": "ferromagnetic", "kind_of_order_is_decided_in_this_method": false}, "notes_on_the_results": {"notes": ["In 10²¹ V/m², Vzz comes out as +0.68 (asymmetry 0.31) at Np. That isn't given as a value, since the f shell may be partly filled, and this calculation can't be relied on for which of its orbitals are filled.", "By Löwdin's projections, F1's p orbital along the axis of Vzz holds 1.84 electrons, and the two across it 1.90 each on average; F2's p orbital along the axis of Vzz holds 1.85 electrons, and the two across it 1.91 each on average; F3's p orbital along the axis of Vzz holds 1.85 electrons, and the two across it 1.93 each on average. These counts move charge from anions to cations, so they compare only between sites with like neighbours, and to about 0.03 electron. In our tests an imbalance of under 0.2 electron followed the gradient poorly.", "Where the asymmetry is near 1, Vzz's sign and axis say little.", "The remaining notes are on the crystal's structure and ground state.", "The magnetic order is undecided, since the lowest states are too close to rank with confidence.", "The electrons with a U may settle in several states, and this is the lowest that a search found in this cell."]}, "run_times": {"this_property": ["r²SCAN+U single point with electric field gradients (11 atoms, 128 k-points, spin-polarised): 28 s on 16 vCPUs (AMD EPYC).", "r²SCAN+U single point (11 atoms, 128 k-points, spin-polarised): 65 s on 16 vCPUs (Intel Xeon).", "Together these used 25 vCPU-minutes."]}}